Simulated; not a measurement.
{"material": "amorphous Si₆₁Ti₂₅Al₈Zr₆ oxide", "family": "silicate glasses and oxynitrides", "design": {"base": "Si", "second": "Ti", "second_percent": 25, "third": "Zr", "third_percent": 6, "fourth": "Al", "fourth_percent": 8, "nitrogen": 0}, "nominal_atomic_percent": {"Al": 2.7, "O": 66.22, "Si": 20.61, "Ti": 8.45, "Zr": 2.03}, "method": "One cell of this glass, which learned potentials quenched from the melt and DFT then relaxed. One cell's values scatter about the glass's. Springs kept the hot anions from pairing. So fast a quench leaves more disorder than a real glass has, and the composition may really crystallise or unmix. VASP then calculated the cells in r²SCAN+rVV10 at one k-point, without spin. A cell counts as relaxed if no force is over 0.15 eV/Å. A learned potential proposes how the ions follow a strain or a field, and directions in which it slides are pinned. That can leave one cell's modulus a fifth too high. The moduli are Voigt's averages, an upper bound. Neighbours are counted within 1.32 times the cation's usual distance to its three nearest anions, and their means are over the cations. The mean bond length averages each kind of bond's median. The formation energy is from the elements' crystals and molecules, whose runs had their own cutoff and k-meshes, with no correction. The electrons' responses are plain r²SCAN's. The spectrum is of independent electrons on a finer mesh, with the empty bands raised by HSE06's shift. Tauc's line is fitted where α is 30,000 to 200,000 per cm, and no gap is given where it ends well below the cells' lowest transitions. The index is at 633 nm, from ε∞ in a finite field, with that spectrum's dispersion.", "check_against_measurements": {"summary": "Against measurements on dense films and bulk glasses of oxides and oxynitrides, this method's mean error, and its root-mean-square error in a change, were: density 1% low and 5% (45 cases); Young's modulus 18% low and 21% (29 cases); index 1% high and 3% (34 cases); dielectric constant κ 3% low and 37% (76 cases); Tauc gap 13% low and 23% (31 cases, and 1 with no value). Over amorphous materials of all sorts, they were 1% high and 2% for 50 bond lengths, and 1% high and 13% for 53 coordination numbers. No formation energy or thermal conductivity was compared.", "properties": {"density": {"bar": "met", "least_change_taken_as_resolved": "12%"}, "Young's modulus": {"bar": "missed, with an error in a change of 21% (23% among films), against a bar of 11% and 64% for predicting no change", "least_change_taken_as_resolved": "26%"}, "refractive index": {"bar": "missed, with an error in a change of 4.1% among films, against a bar of 3.5% and 19% for predicting no change", "least_change_taken_as_resolved": "7%"}, "dielectric constant κ": {"bar": "missed, with an error in a change of 37% (45% among films), against a bar of 15% and 90% for predicting no change", "least_change_taken_as_resolved": "45%"}, "Tauc gap": {"bar": "missed, with an error in a change of 23%, against a bar of 9% and 39% for predicting no change", "least_change_taken_as_resolved": "26%"}, "mean bond length": {"bar": "missed, with an error in a change of 2.7% among films, against a bar of 2% and 22% for predicting no change", "least_change_taken_as_resolved": "4%"}, "mean coordination number": {"bar": "missed, with an error in a change of 13% (15% among films), against a bar of 10% and 69% for predicting no change", "least_change_taken_as_resolved": "17%"}}}, "atoms_in_the_cell": {"Al": 4, "O": 66, "Si": 20, "Ti": 8, "Zr": 2}, "density_g_per_cm3": 2.763, "youngs_modulus_gpa": 69.177, "mean_coordination": 4.206, "mean_bond_length_angstrom": 1.721, "formation_energy_ev_per_atom": -3.093, "bulk_modulus_gpa": 42.35, "shear_modulus_gpa": 28.172, "failures": [], "structure_from_the_learned_potential": {"cubic_cell_side_angstrom": 11.115, "positions_angstrom": {"Al": [[2.129, 4.035, 1.818], [10.259, 7.639, 0.872], [9.18, 6.578, 9.109], [10.279, 7.116, 3.559]], "O": [[3.282, 10.52, 4.956], [4.722, 5.438, 9.743], [4.809, 6.703, 4.63], [7.807, 5.578, 9.533], [7.33, 10.905, 4.629], [9.739, 1.879, 8.495], [2.0, 7.702, 8.552], [8.912, 10.551, 8.708], [2.766, 3.251, 3.29], [0.866, 4.084, 7.321], [5.658, 3.443, 10.785], [7.524, 2.547, 4.744], [0.428, 9.818, 0.638], [4.378, 9.056, 6.813], [0.222, 3.477, 9.843], [10.723, 5.83, 8.943], [6.185, 6.901, 0.41], [7.096, 1.663, 1.245], [0.4, 3.449, 2.052], [6.995, 6.098, 3.247], [8.169, 1.048, 6.688], [4.835, 0.869, 6.608], [0.667, 6.957, 0.512], [2.541, 5.708, 1.862], [4.75, 9.731, 0.45], [11.081, 8.269, 7.055], [9.17, 2.242, 10.928], [0.265, 0.967, 10.45], [3.93, 2.518, 8.849], [3.29, 7.367, 11.101], [6.942, 5.581, 5.739], [9.119, 4.373, 3.07], [0.226, 5.759, 3.421], [2.572, 10.888, 10.638], [2.537, 5.31, 5.134], [0.019, 3.279, 4.459], [8.73, 7.472, 7.699], [2.245, 5.023, 9.286], [6.677, 9.083, 9.764], [2.598, 7.921, 5.336], [2.545, 1.875, 5.736], [7.563, 4.754, 1.023], [9.322, 7.894, 10.493], [4.954, 3.846, 4.706], [4.507, 1.394, 4.011], [0.534, 9.788, 9.214], [6.787, 9.791, 7.034], [4.653, 1.194, 0.385], [9.746, 0.963, 4.654], [9.2, 6.721, 2.05], [5.166, 3.13, 2.165], [4.687, 7.979, 9.052], [9.03, 9.403, 5.876], [2.158, 8.433, 2.119], [2.82, 3.376, 0.359], [6.895, 8.226, 4.859], [1.001, 10.831, 3.008], [9.699, 7.077, 5.148], [3.841, 6.254, 7.092], [4.74, 10.975, 9.163], [8.445, 10.718, 0.296], [10.706, 8.531, 2.544], [7.029, 1.286, 8.958], [6.114, 3.228, 7.273], [1.931, 9.898, 7.045], [9.607, 1.103, 2.035]], "Si": [[8.444, 0.931, 8.237], [10.733, 4.311, 3.216], [3.027, 9.333, 6.0], [2.159, 7.071, 1.135], [0.994, 10.662, 10.477], [6.427, 6.685, 4.654], [9.612, 8.005, 6.468], [4.183, 10.989, 10.727], [8.548, 1.145, 0.822], [8.138, 5.459, 2.315], [1.081, 8.897, 7.989], [0.916, 9.467, 2.167], [3.472, 6.549, 5.518], [8.193, 1.11, 5.098], [5.69, 2.334, 0.866], [10.434, 2.166, 9.924], [0.676, 4.66, 8.83], [4.344, 2.922, 3.52], [7.455, 9.574, 5.57], [3.785, 0.885, 5.364]], "Ti": [[6.529, 5.273, 10.677], [8.359, 9.525, 10.056], [3.736, 3.849, 10.057], [5.455, 9.505, 8.184], [5.405, 1.753, 8.107], [5.022, 8.072, 10.882], [6.503, 3.804, 5.643], [3.388, 6.579, 8.792]], "Zr": [[1.678, 3.649, 5.606], [11.011, 1.373, 3.273]]}}, "structure_relaxed_by_dft": {"cubic_cell_side_angstrom": 11.125, "positions_angstrom": {"Al": [[2.127, 4.027, 1.817], [10.24, 7.586, 0.86], [9.185, 6.595, 9.113], [10.263, 7.1, 3.545]], "O": [[3.298, 10.539, 4.982], [4.733, 5.434, 9.753], [4.808, 6.722, 4.624], [7.824, 5.581, 9.551], [7.313, 10.916, 4.636], [9.732, 1.915, 8.486], [2.037, 7.714, 8.532], [8.916, 10.575, 8.696], [2.773, 3.267, 3.296], [0.894, 4.118, 7.32], [5.657, 3.431, 10.782], [7.481, 2.56, 4.739], [0.443, 9.911, 0.667], [4.364, 9.08, 6.874], [0.224, 3.509, 9.842], [10.737, 5.858, 8.938], [6.204, 6.884, 0.419], [7.122, 1.673, 1.236], [0.405, 3.444, 2.045], [6.998, 6.074, 3.254], [8.109, 1.077, 6.708], [4.856, 0.885, 6.622], [0.659, 6.964, 0.475], [2.528, 5.704, 1.837], [4.763, 9.724, 0.451], [11.085, 8.272, 7.069], [9.217, 2.244, 10.942], [0.306, 0.987, 10.373], [3.926, 2.515, 8.855], [3.293, 7.371, 11.089], [6.939, 5.602, 5.755], [9.119, 4.344, 3.072], [0.208, 5.749, 3.417], [2.595, 10.899, 10.631], [2.52, 5.344, 5.096], [0.016, 3.272, 4.464], [8.727, 7.484, 7.699], [2.261, 5.044, 9.303], [6.706, 9.112, 9.792], [2.606, 7.949, 5.36], [2.565, 1.898, 5.741], [7.54, 4.706, 1.028], [9.325, 7.884, 10.494], [4.943, 3.859, 4.732], [4.515, 1.406, 4.014], [0.538, 9.754, 9.257], [6.796, 9.793, 7.033], [4.67, 1.186, 0.402], [9.71, 0.981, 4.691], [9.192, 6.678, 2.035], [5.187, 3.135, 2.174], [4.745, 7.954, 9.071], [9.039, 9.411, 5.868], [2.136, 8.426, 2.101], [2.837, 3.362, 0.369], [6.905, 8.228, 4.85], [0.964, 10.78, 3.098], [9.704, 7.08, 5.145], [3.851, 6.239, 7.082], [4.772, 10.98, 9.182], [8.486, 10.74, 0.279], [10.689, 8.501, 2.502], [7.038, 1.314, 8.998], [6.106, 3.263, 7.308], [1.91, 9.924, 7.06], [9.63, 1.101, 2.051]], "Si": [[8.439, 0.953, 8.249], [10.737, 4.294, 3.209], [3.03, 9.36, 6.036], [2.149, 7.071, 1.108], [1.013, 10.685, 10.479], [6.425, 6.688, 4.651], [9.619, 8.01, 6.467], [4.204, 10.994, 10.74], [8.581, 1.153, 0.827], [8.127, 5.418, 2.313], [1.081, 8.899, 8.002], [0.892, 9.464, 2.174], [3.468, 6.564, 5.514], [8.148, 1.127, 5.115], [5.706, 2.336, 0.872], [10.459, 2.186, 9.906], [0.693, 4.693, 8.833], [4.354, 2.937, 3.527], [7.46, 9.577, 5.564], [3.804, 0.897, 5.376]], "Ti": [[6.533, 5.264, 10.683], [8.394, 9.543, 10.054], [3.743, 3.842, 10.068], [5.49, 9.506, 8.214], [5.421, 1.77, 8.122], [5.034, 8.061, 10.902], [6.495, 3.826, 5.669], [3.415, 6.58, 8.787]], "Zr": [[1.688, 3.672, 5.595], [11.009, 1.339, 3.331]]}}, "run_times": ["melt and quench on the learned potential PET-MAD-S 1.6 (with VASP's single points, to correct its pressure), 6 runs (98 to 101 atoms): 4,873 to 5,704 s each on 4 vCPUs (AMD EPYC).", "r²SCAN+rVV10 relaxation in VASP, 6 runs (98 to 101 atoms): 684 to 1,617 s each on 16 vCPUs (AMD EPYC, Intel Xeon).", "r²SCAN response to a field in VASP, 4 runs (98 to 101 atoms): 1,531 to 1,934 s each on 16 vCPUs (AMD EPYC).", "r²SCAN+rVV10 force constants in VASP, 4 runs (98 to 101 atoms): 716 to 1,025 s each on 16 vCPUs (AMD EPYC).", "r²SCAN+rVV10 elastic constants in VASP, 6 runs (98 to 101 atoms): 747 to 1,355 s each on 16 vCPUs (AMD EPYC, Intel Xeon).", "HSE06 levels in VASP, 4 runs (98 to 101 atoms): 141 to 189 s each on 16 vCPUs (AMD EPYC, Intel Xeon).", "r²SCAN optical spectrum in VASP, 4 runs (98 to 101 atoms): 433 to 767 s each on 16 vCPUs (AMD EPYC, Intel Xeon).", "r²SCAN response to a field in VASP (again, by damped steps, as the Born charges had missed their sum rule) (101 atoms): 2,149 s on 16 vCPUs (AMD EPYC)."]}